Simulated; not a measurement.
{"formula": "Sr2MnSb2", "space_group": "Pnma", "property": "magnetic ground state among collinear orders", "method": {"name": "r²SCAN+rVV10", "program": "dft", "known_error": "On insulators without a U in our tests, it told rightly whether a magnet has a net moment or is an antiferromagnet in 124 of 135, missed measured ordered moments by 0.4 μB on average, and gave an order to 9 of 22 that really have none. Its competing phases and elements may have used any of our builds. Put on one zero, their energies agreed within 0.13 meV per atom in nine of ten, but about one magnetic run in fifty ended in another state."}, "notes": ["The moments are spins alone, and a site's is that within a sphere whose radius is about 0.4 of its atom's shortest bond.", "A label such as Mn1 counts that element's sites, in the structure's order.", "The values with spin–orbit coupling rest on a further run, with no atom moved and the spins started along c. All the others leave it out.", "Without a U, the gap in r²SCAN+rVV10 of a compound with moments on an open d shell can be several times too narrow."], "caution": "Some of these results are doubtful; see the notes after them.", "structure": {"cell": {"a": 15.971, "b": 14.508, "c": 8.255}, "sites": [["Sr", "4c", 0.1256, 0.25, 0.0035], ["Sr", "4c", 0.3733, 0.25, 0.0923], ["Sr", "8d", 0.1091, 0.0597, 0.6264], ["Sr", "8d", 0.1146, 0.5987, 0.0875], ["Mn", "4c", 0.0783, 0.25, 0.4033], ["Mn", "8d", 0.2024, 0.0876, 0.2586], ["Sb", "4c", 0.0013, 0.25, 0.707], ["Sb", "4c", 0.2478, 0.25, 0.4163], ["Sb", "8d", 0.0254, 0.0961, 0.2413], ["Sb", "8d", 0.2485, 0.5691, 0.4331]], "relaxed_in": "r²SCAN+rVV10", "starting_structure": "a measured one from the Crystallography Open Database"}, "values": {"magnetic_order": "antiferromagnetic", "kind_of_order_is_decided_in_this_method": true, "net_moment_μB_per_formula_unit": 0.0, "site_moments_μB": {"Mn1": [4.1, -4.1], "Mn2": [4.22, -4.22]}, "with_spin_orbit": {"sizes_of_spin_moments_μB": {"Mn": {"from": 4.1, "to": 4.22}}}, "without_it_on_the_same_k_points": {"sizes_of_spin_moments_μB": {"Mn": {"from": 4.1, "to": 4.22}}}, "list_of_orders": [{"order": "spins opposed in all of the Mn1–Mn2 pairs at 3.41 Å, all of the Mn2–Mn2 pairs at 5.05 Å and all of the Mn1–Mn2 pairs at 6.53 Å", "energy_meV_per_magnetic_atom": -131}, {"order": "the ground state's order (spins opposed in all of the Mn1–Mn2 pairs at 3.41 Å, all of the Mn2–Mn2 pairs at 5.05 Å and none of the Mn1–Mn2 pairs at 6.53 Å)", "energy_meV_per_magnetic_atom": -131}, {"order": "spins opposed in all of the Mn1–Mn2 pairs at 3.41 Å, half of the Mn2–Mn2 pairs at 5.05 Å and half of the Mn1–Mn2 pairs at 6.53 Å", "energy_meV_per_magnetic_atom": -119}, {"order": "parallel spins", "energy_meV_per_magnetic_atom": 0}]}, "ground_state": {"method": "r²SCAN+rVV10", "program": "dft", "energy_above_hull_meV_per_atom": 0}, "notes_on_the_results": {"notes": ["By their coarse meshes of k-points, the list's energies can be several meV off.", "Spins are opposed in all of the Mn1–Mn2 pairs at 3.30 Å and in none of the Mn2–Mn2 pairs at 4.71 Å.", "This is the lowest state found from 26 collinear starts. The list's distances and energies, per Mn, are from rougher runs with fewer k-points, on the structure relaxed from parallel spins. With the two compared states relaxed and with the full k-points, this state lies 141 meV per Mn below parallel spins. The list leaves out further states, from −114 up."]}}